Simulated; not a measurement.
{"formula": "ScTiTaO6", "space_group": "P4_2nm", "property": "piezoelectric response", "method": {"name": "r²SCAN, from the Berry phases and stresses of strained cells, the Born charges and the vibrations at Γ, at 0 K", "program": "dft", "known_error": "In our tests of r²SCAN on three crystals like wurtzite, d₃₃ was 2 to 20% from the measured one, and a soft crystal's coefficients, or those whose electrons' and atoms' parts largely cancel, can be much further off."}, "notes": ["The values leave out spin–orbit coupling.", "The remaining notes are on the crystal's structure and ground state.", "The gap in r²SCAN is typically 20 to 30% too narrow, by our tests."], "caution": "Some of these results are doubtful; see the notes after them.", "values": {"largest_longitudinal_e_C_per_m2": null, "largest_longitudinal_d_pC_per_N": null, "largest_shear_d_pC_per_N": null, "size_of_hydrostatic_d_pC_per_N": null, "largest_longitudinal_g_mV_m_per_N": null, "largest_thickness_coupling_k2_percent": null, "largest_shear_thickness_coupling_k2_percent": null, "largest_clamped_film_e31f_C_per_m2": null, "largest_harvesting_figure_GPa": null, "e_C_per_m2": null, "d_pC_per_N": null}, "structure": {"cell": {"a": 4.706, "c": 9.213}, "sites": [["Sc", "2a", 0, 0, 0], ["Ti", "2a", 0, 0, 0.3316], ["Ta", "2a", 0, 0, 0.666], ["O", "4c", 0.1869, 0.1869, 0.4964], ["O", "4c", 0.1999, 0.1999, 0.175], ["O", "4c", 0.2024, 0.2024, 0.8216]], "relaxed_in": "r²SCAN", "starting_structure": "a calculated one from the Alexandria database"}, "ground_state": {"method": "r²SCAN", "program": "dft", "energy_above_hull_meV_per_atom": 28, "magnetic_order": "none"}, "notes_on_the_results": {"notes": ["No reliable coefficients were found. The lowest vibration at Γ has a frequency of 8i cm⁻¹, which is within its error of zero, so the calculation can't tell whether the crystal would distort. That vibration's kinetic energy is 72% Ta and 28% Ti."]}, "run_times": {"this_property": ["r²SCAN DFPT Γ-point phonons, permittivity and Born charges with their ground state (18 atoms, 64 k-points, further k-points of its own for the field's response): 60 s on 16 vCPUs (Intel Xeon).", "r²SCAN DFPT Γ-point phonons with their ground state (18 atoms, 294 k-points): 56 s on 16 vCPUs (AMD EPYC).", "Together these used 31 vCPU-minutes."]}}